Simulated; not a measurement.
{"material": "amorphous La₀.₇Si₀.₃O₁.₆₅ on 4H-SiC", "family": "amorphous insulators on GaN and silicon carbide", "design": {"channel": "4H-SiC", "host": "La", "guest": "Si", "share": 0.3, "nitrogen": 0}, "what": "one cell of amorphous La₀.₇Si₀.₃O₁.₆₅", "formula": "La26O61Si11", "method": "Quenched from the melt with the learned potential PET-MAD, which also gave the vibrations, and relaxed with its cell in r²SCAN (our DFT code). The gap with vibrations is from one snapshot, so its difference from the gap at rest is noisy. A gap is at Γ. It passes over one filled level for every 20 anions, and up to as many empty ones that are spread over fewer than ten atoms. The optical permittivity is from r²SCAN in VASP.", "check_against_measurements": {"summary": "Barriers for holes were compared with 18 photoemission values from three groups, mostly of simple oxides on GaN. A change of insulator within one group's values was 0.63 eV off, against 1.03 eV for predicting no change, but among the metal oxides alone it was hardly better than predicting no change. Barriers for electrons failed the same check (1.6 eV off, no better than no change), and oxynitrides, the interface's own dipole and the other properties are unchecked.", "properties": {"barrier for holes": {"bar": "missed, with an error in a change of 0.63 eV, where 0.5 was allowed and predicting no change gives 1.03", "least_change_taken_as_resolved": "0.65 eV"}}, "failed": {"barrier for electrons": "an error in a change of 1.63 eV, against a bar of 0.50 and 1.60 for predicting no change"}}, "known_limit": "Against 12 measured cases on GaN and SiC, ten of this method's conduction edges were within about 0.8 eV, as often high as low. MgO's was about 3 eV too low, and that of an oxide of Al and Ti 1.5 eV too high. So a change in the barrier for electrons between insulators was no better than predicting none.", "caveats": ["By our own rule, a cell is partly crystallised if its cations' strongest Bragg peak is over half a perfect crystal's. Glassy ones have 0.15 to 0.4 of it, and some lie between.", "The hybrid's gaps of these glasses can miss those of real films by about 2 eV either way. Silica's is 9.9 eV against a measured 8.9 (Afanas'ev and Stesmans, 2000), and MgO's barriers on GaN are 2.3 eV for holes and 0.1 for electrons, against a measured 1.2 and 2.8 (Supardan and colleagues, 2019)."], "quench_ps": 14.4, "partly_crystallised": false, "density_g_cm3": 5.237, "optical_permittivity_zz": 3.574, "gap_ev": {"r2scan": 4.332, "hse06": 5.407, "dielectric_dependent_pbe0": 6.411, "dielectric_dependent_pbe0_with_vibrations": 6.252}, "cations": {"La": {"anions_around": 6.962, "median_bond_angstrom": 2.51}, "Si": {"anions_around": 4.0, "median_bond_angstrom": 1.63}}, "largest_force_left_ev_angstrom": 0.051, "structure_from_learned_potential": {"lattice_angstrom": [[11.562, 0.0, 0.0], [0.0, 11.562, 0.0], [0.0, 0.0, 11.562]], "sites_fractional": [["O", 0.0943, 0.0696, 0.1426], ["La", 0.1999, 0.9412, 0.2775], ["La", 0.8663, 0.3688, 0.0975], ["O", 0.4988, 0.0478, 0.6341], ["La", 0.6877, 0.2035, 0.3026], ["La", 0.5038, 0.4972, 0.8718], ["O", 0.1146, 0.8435, 0.7044], ["O", 0.1126, 0.4, 0.7613], ["Si", 0.0591, 0.8299, 0.8339], ["O", 0.2887, 0.3324, 0.3498], ["O", 0.6326, 0.2057, 0.5047], ["O", 0.4586, 0.6777, 0.9106], ["O", 0.3008, 0.0188, 0.4515], ["O", 0.7649, 0.1746, 0.1076], ["Si", 0.0925, 0.2052, 0.1005], ["La", 0.8687, 0.9044, 0.4163], ["O", 0.1125, 0.7132, 0.8919], ["O", 0.5455, 0.5328, 0.6707], ["O", 0.3295, 0.0658, 0.1757], ["La", 0.3361, 0.3695, 0.1415], ["O", 0.2632, 0.6584, 0.3591], ["La", 0.4, 0.5178, 0.5366], ["O", 0.8879, 0.4678, 0.4736], ["O", 0.919, 0.5555, 0.0353], ["O", 0.1347, 0.7445, 0.192], ["O", 0.3737, 0.3226, 0.6312], ["O", 0.3099, 0.4817, 0.9665], ["O", 0.6842, 0.2856, 0.7737], ["O", 0.0803, 0.8913, 0.439], ["La", 0.3381, 0.7669, 0.7731], ["O", 0.7268, 0.871, 0.735], ["La", 0.8917, 0.0272, 0.0657], ["O", 0.4143, 0.6102, 0.187], ["La", 0.5394, 0.8261, 0.022], ["O", 0.6843, 0.402, 0.9674], ["O", 0.5202, 0.0597, 0.3196], ["O", 0.7556, 0.5102, 0.7715], ["Si", 0.4415, 0.0134, 0.758], ["La", 0.6963, 0.3923, 0.5713], ["O", 0.9368, 0.0348, 0.5897], ["Si", 0.1514, 0.6279, 0.267], ["La", 0.0983, 0.3779, 0.3872], ["La", 0.6426, 0.7155, 0.6339], ["O", 0.0513, 0.5935, 0.3553], ["La", 0.4199, 0.223, 0.4692], ["Si", 0.3894, 0.6942, 0.2958], ["O", 0.5015, 0.226, 0.1776], ["La", 0.9779, 0.1994, 0.7904], ["O", 0.535, 0.023, 0.0877], ["O", 0.8415, 0.0332, 0.8436], ["La", 0.6201, 0.5484, 0.2799], ["Si", 0.1643, 0.5039, 0.6826], ["O", 0.8738, 0.9015, 0.2204], ["O", 0.7617, 0.8665, 0.9732], ["O", 0.0623, 0.2012, 0.4993], ["O", 0.1633, 0.1489, 0.782], ["La", 0.9519, 0.5625, 0.8434], ["La", 0.7034, 0.0695, 0.636], ["O", 0.8582, 0.2395, 0.6061], ["Si", 0.8394, 0.594, 0.4396], ["O", 0.4539, 0.3209, 0.9601], ["O", 0.5339, 0.409, 0.4299], ["Si", 0.8089, 0.8948, 0.8428], ["O", 0.1867, 0.5197, 0.1879], ["La", 0.2566, 0.6561, 0.0287], ["O", 0.6773, 0.9065, 0.5025], ["La", 0.8457, 0.7194, 0.1269], ["La", 0.2958, 0.3004, 0.8171], ["O", 0.0683, 0.9419, 0.9166], ["La", 0.0949, 0.707, 0.5224], ["La", 0.1607, 0.0232, 0.5979], ["La", 0.5919, 0.1936, 0.9733], ["O", 0.3214, 0.8511, 0.985], ["O", 0.4254, 0.1219, 0.8466], ["O", 0.9181, 0.8008, 0.8249], ["O", 0.9912, 0.2035, 0.0009], ["La", 0.2504, 0.0287, 0.9616], ["O", 0.8594, 0.1245, 0.3996], ["O", 0.8933, 0.709, 0.5056], ["Si", 0.4654, 0.0878, 0.1923], ["O", 0.3815, 0.831, 0.2684], ["O", 0.2892, 0.5542, 0.7269], ["O", 0.0649, 0.6037, 0.6871], ["O", 0.8844, 0.3622, 0.8737], ["La", 0.4762, 0.9046, 0.4557], ["O", 0.4493, 0.7638, 0.6095], ["O", 0.4872, 0.6753, 0.3936], ["O", 0.7033, 0.5887, 0.4864], ["O", 0.8167, 0.6284, 0.3043], ["Si", 0.9302, 0.1579, 0.5166], ["O", 0.2131, 0.2392, 0.0367], ["O", 0.3107, 0.9653, 0.734], ["Si", 0.7493, 0.3886, 0.8433], ["O", 0.0481, 0.2953, 0.1977], ["O", 0.7335, 0.3851, 0.245], ["O", 0.5071, 0.909, 0.8246], ["O", 0.6547, 0.688, 0.1263], ["O", 0.1824, 0.4882, 0.5438]]}, "structure_after_r2scan": {"lattice_angstrom": [[11.813, -0.075, -0.147], [-0.075, 11.414, -0.093], [-0.147, -0.093, 11.517]], "sites_fractional": [["O", 0.0871, 0.0744, 0.1591], ["La", 0.1912, 0.9443, 0.2873], ["La", 0.8609, 0.3646, 0.1062], ["O", 0.489, 0.0675, 0.6209], ["La", 0.6886, 0.1804, 0.3019], ["La", 0.5447, 0.5445, 0.9226], ["O", 0.1351, 0.8366, 0.7097], ["O", 0.1017, 0.3993, 0.7644], ["Si", 0.0773, 0.8207, 0.8365], ["O", 0.2731, 0.3253, 0.3487], ["O", 0.6344, 0.2045, 0.4972], ["O", 0.5414, 0.7287, 0.8288], ["O", 0.2965, 0.016, 0.4549], ["O", 0.7634, 0.1678, 0.1026], ["Si", 0.0903, 0.2074, 0.1073], ["La", 0.8578, 0.8991, 0.4242], ["O", 0.1251, 0.703, 0.8973], ["O", 0.5398, 0.5176, 0.6712], ["O", 0.3238, 0.0503, 0.1685], ["La", 0.3264, 0.3742, 0.1639], ["O", 0.2596, 0.6316, 0.3579], ["La", 0.389, 0.511, 0.5405], ["O", 0.8829, 0.4558, 0.4687], ["O", 0.9066, 0.5565, 0.0391], ["O", 0.1229, 0.7465, 0.2152], ["O", 0.3611, 0.3158, 0.6189], ["O", 0.3646, 0.6004, 0.9338], ["O", 0.6812, 0.2779, 0.7787], ["O", 0.0777, 0.8902, 0.4493], ["La", 0.3416, 0.7453, 0.7756], ["O", 0.7437, 0.8607, 0.7325], ["La", 0.8927, 0.0263, 0.07], ["O", 0.4135, 0.582, 0.1991], ["La", 0.5682, 0.8565, 0.9814], ["O", 0.6908, 0.3944, 0.9739], ["O", 0.5108, 0.0489, 0.3147], ["O", 0.7544, 0.508, 0.7808], ["Si", 0.4518, 0.0466, 0.7539], ["La", 0.6867, 0.3856, 0.5779], ["O", 0.9173, 0.021, 0.5909], ["Si", 0.1446, 0.6145, 0.261], ["La", 0.0797, 0.358, 0.3999], ["La", 0.6274, 0.7039, 0.6474], ["O", 0.0491, 0.5654, 0.3428], ["La", 0.4204, 0.2147, 0.461], ["Si", 0.3828, 0.676, 0.3012], ["O", 0.4806, 0.2279, 0.187], ["La", 0.9879, 0.2027, 0.7937], ["O", 0.5285, 0.0358, 0.0815], ["O", 0.8664, 0.0271, 0.8434], ["La", 0.6068, 0.5264, 0.2911], ["Si", 0.1468, 0.5006, 0.6784], ["O", 0.8492, 0.8987, 0.2236], ["O", 0.7859, 0.8599, 0.9671], ["O", 0.0551, 0.1907, 0.5299], ["O", 0.1725, 0.15, 0.7838], ["La", 0.9559, 0.559, 0.8522], ["La", 0.698, 0.0637, 0.6535], ["O", 0.8519, 0.2317, 0.6184], ["Si", 0.831, 0.5806, 0.4342], ["O", 0.4423, 0.3617, 0.9701], ["O", 0.5199, 0.4062, 0.4267], ["Si", 0.8319, 0.8883, 0.8362], ["O", 0.1846, 0.5306, 0.1572], ["La", 0.2651, 0.7043, 0.0535], ["O", 0.6679, 0.9108, 0.5027], ["La", 0.8216, 0.7121, 0.1267], ["La", 0.3053, 0.3276, 0.8062], ["O", 0.0964, 0.9315, 0.9244], ["La", 0.0872, 0.6987, 0.5119], ["La", 0.17, 0.0183, 0.6081], ["La", 0.5749, 0.2126, 0.9746], ["O", 0.3614, 0.8581, 0.9651], ["O", 0.4137, 0.1565, 0.8384], ["O", 0.9389, 0.7959, 0.8204], ["O", 0.9914, 0.2028, 0.005], ["La", 0.2629, 0.0399, 0.9513], ["O", 0.8662, 0.1301, 0.3993], ["O", 0.8937, 0.7, 0.4878], ["Si", 0.4549, 0.085, 0.1894], ["O", 0.3615, 0.8096, 0.2626], ["O", 0.2739, 0.5417, 0.72], ["O", 0.0534, 0.6033, 0.6832], ["O", 0.8829, 0.3579, 0.8783], ["La", 0.4728, 0.8967, 0.4575], ["O", 0.4357, 0.7559, 0.6043], ["O", 0.4842, 0.6716, 0.3968], ["O", 0.7019, 0.5783, 0.4878], ["O", 0.7999, 0.6076, 0.297], ["Si", 0.9222, 0.1493, 0.5289], ["O", 0.2096, 0.2418, 0.0477], ["O", 0.3396, 0.9628, 0.7488], ["Si", 0.7505, 0.3827, 0.8473], ["O", 0.0442, 0.3028, 0.2007], ["O", 0.7182, 0.3666, 0.2466], ["O", 0.5692, 0.01, 0.8234], ["O", 0.6336, 0.6742, 0.0765], ["O", 0.1647, 0.4798, 0.5408]]}, "run_times": ["r²SCAN and HSE06 on the channel's crystal in our DFT code (8 atoms): 8 s on 16 vCPUs (Intel Xeon).", "melt, quench and vibrations of the glass with PET-MAD, 6 runs (98 atoms): 1,743 to 2,119 s each on 4 vCPUs (AMD EPYC).", "r²SCAN relaxation of the glass in our DFT code, 6 runs (98 atoms): 202 to 848 s each on 16 vCPUs (AMD EPYC, Intel Xeon).", "levels of the glass in our DFT code, once with HSE06 and twice with dielectric-dependent PBE0, 6 runs (98 atoms): 207 to 514 s each on 16 vCPUs (AMD EPYC).", "melt and quench of the insulator on the channel with PET-MAD, 10 runs (270 atoms): 756 to 2,192 s each on 16 vCPUs (AMD EPYC, Intel Xeon).", "r²SCAN relaxation of the stack in our DFT code, 10 runs (366 atoms): 169 to 411 s each on 16 vCPUs (AMD EPYC, Intel Xeon)."]}